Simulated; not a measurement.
{"formula": "VCrB3", "space_group": "Cmcm", "property": "relaxed structure and formation energy", "method": {"name": "r²SCAN", "program": "dft", "known_error": "On magnetic metals in our tests, it missed measured formation enthalpies by 0.08 eV per atom and volumes by 2% on average. Its competing phases and elements may have used any of our builds. Put on one zero, their energies agreed within 0.13 meV per atom in nine of ten, but about one magnetic run in fifty ended in another state."}, "notes": ["A learned potential took the relaxation's first steps, and DFT finished it. No distortion of lower symmetry was looked for, except any that an order of spins or orbitals brings, so the crystal may be unstable against one.", "The hull is built from a list of measured and predicted phases of these elements, in the same method. Most of those were relaxed by a learned potential and then loosely by DFT, which in a few left the potential's cell as it was.", "In our tests the cohesive energies of 22 transition metals missed by 0.4 eV per atom on average, and a compound carries its elements' errors in proportion.", "The states at the Fermi level are averaged over about 0.1 eV.", "A label such as B1 counts that element's sites, in the structure's order.", "The formation energy is relative to bcc V, antiferromagnetic bcc Cr and α-rhombohedral B.", "r²SCAN puts the magnetic metals Cr, Fe and Co too low in energy beside many of their compounds, so one that has been made can seem unstable, most of all where that element is among its competing phases. In our tests, the formation energies of CoSb, Co₂P, Zr₂Co, HfCo₂, FeGe, FeSi and Cr₃Si lay about 0.1 to 0.2 eV per atom above measured ones, but those of Pt's alloys with Cr or Fe (CrPt₃, FePt, FePt₃ and Fe₃Pt) lay about as far below.", "r²SCAN can give a metal moments that are too large, or that the real one lacks, and can choose the wrong order."], "values": {"formation_energy_eV_per_atom": -0.582, "energy_above_hull_meV_per_atom": 61, "cohesive_energy_eV_per_atom": 5.93, "band_gap_eV": 0.0, "states_at_fermi_level_per_eV_per_atom": 0.32, "unenhanced_sommerfeld_coefficient_mJ_per_K2_per_mol_of_atoms": 0.75, "density_g_per_cm3": 5.48, "volume_Å3_per_atom": 8.21, "magnetic_order": "antiferromagnetic", "kind_of_order_is_decided_in_this_method": true, "net_moment_μB_per_formula_unit": 0.0, "dimensions_of_bonding": 3, "is_polar": false, "nearest_neighbours_Å": {"B–B": 1.7, "V–B": 2.21, "Cr–B": 2.28}, "neighbours": {"V": "7 B (2 at 2.21, 4 at 2.22 and 1 at 2.31 Å), 8 V (4 at 2.69, 2 at 2.95 and 2 at 3.05 Å) and 2 Cr at 2.83 Å", "Cr": "12 B at 2.28 to 2.34 Å, 2 V at 2.83 Å and 6 Cr (2 at 2.95, 2 at 3.00 and 2 at 3.05 Å)", "B1": "2 B at 1.75 Å (115° apart), 5 V (4 at 2.22 and 1 at 2.31 Å) and 2 Cr at 2.34 Å", "B2": "3 B (1 at 1.70 and 2 at 1.71 Å) and 6 Cr (4 at 2.30 and 2 at 2.31 Å)", "B3": "3 B (1 at 1.70 and 2 at 1.75 Å), 2 V at 2.21 Å and 4 Cr at 2.28 Å"}, "lowest_mixture_of_other_formulas": [{"formula": "VCr2B4", "space_group": "Immm", "share_of_atoms": 0.7, "formation_energy_eV_per_atom": -0.577, "structure_is_from": "Alexandria"}, {"formula": "VB2", "space_group": "P6/mmm", "share_of_atoms": 0.3, "formation_energy_eV_per_atom": -0.774, "structure_is_from": "the Materials Project"}], "energy_above_that_mixture_meV_per_atom": 54}, "structure": {"cell": {"a": 3.053, "b": 18.215, "c": 2.952}, "sites": [["V", "4c", 0, 0.2045, 0.25], ["Cr", "4c", 0, 0.9283, 0.25], ["B", "4c", 0, 0.3311, 0.25], ["B", "4c", 0, 0.5235, 0.25], ["B", "4c", 0, 0.617, 0.25]], "relaxed_in": "r²SCAN", "before_relaxation": {"source": "a calculated one from the Alexandria database", "space_group": "Cmcm", "cell": {"a": 2.988, "b": 18.324, "c": 2.966}, "sites": [["V", "4c", 0, 0.2042, 0.25], ["Cr", "4c", 0, 0.9278, 0.25], ["B", "4c", 0, 0.331, 0.25], ["B", "4c", 0, 0.523, 0.25], ["B", "4c", 0, 0.6171, 0.25]]}}, "notes_on_the_results": {"notes": ["The crystal lies 61 meV per atom above another structure of this formula, one from Alexandria in space group Cmcm too but with its atoms arranged differently. That structure has a formation energy of −0.643 eV per atom and 8.0 Å³ per atom, and is listed with 10 atoms in its primitive cell. On its own mesh of k-points, that structure's gap is zero in r²SCAN."]}, "run_times": {"relaxation_and_ground_state": ["The learned potential PET-OMat, first guess at the structure, which DFT may not use (10 atoms): 9 s on 4 vCPUs (AMD EPYC).", "r²SCAN single point, 7 runs (10 atoms): from 10 s (120 k-points, spin-polarised) to 27 s (528 k-points, spin-polarised, light settings) on 4 vCPUs (AMD EPYC), summing to 2.3 min.", "r²SCAN single point, 16 runs (spin-polarised): from 8 s (10 atoms, 800 k-points, light settings) to 82 s (40 atoms, 480 k-points) on 16 vCPUs (AMD EPYC), summing to 5.5 min.", "r²SCAN relaxation, 5 runs (spin-polarised): from 12 s (10 atoms, 528 k-points, 6 steps) to 59 s (40 atoms, 144 k-points, 6 steps) on 16 vCPUs (AMD EPYC), summing to 2.0 min.", "r²SCAN single point with band energies (20 atoms, 960 k-points, bands at 404 k-points, spin-polarised): 55 s on 16 vCPUs (AMD EPYC).", "Together these used 2.4 vCPU-hours."]}}